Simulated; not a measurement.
{"formula": "Li2SrCeCl8", "space_group": "P2/m", "property": "refractive index and optical absorption", "method": {"name": "r²SCAN+rVV10 by independent particles, moved to HSE06's gap, without excitons, local fields, phonons or spin–orbit coupling", "program": "dft", "known_error": "In our tests on 54 crystals with direct gaps over 1.2 eV, it missed the refractive index measured below the gap by 3% on average, while Abbe numbers were about a quarter too high, and absorption near the edge was often only half the measured."}, "notes": ["The onsets share the error of HSE06's gap. In our three tests on gaps that end in an empty f level, HSE06 without spin–orbit coupling lay 0 to 1.1 eV above the measured optical gap.", "Coordinates of k are in the reciprocal axes of the conventional cell.", "The remaining notes are on the crystal's structure and ground state.", "The gap of a halide in r²SCAN+rVV10 is typically 25 to 35% too narrow, by our tests."], "caution": "Some of these results are doubtful; see the notes after them.", "structure": {"cell": {"a": 6.056, "b": 8.57, "c": 6.131, "beta": 93.41}, "sites": [["Li", "2i", 0, 0.1969, 0], ["Sr", "1g", 0.5, 0, 0.5], ["Ce", "1h", 0.5, 0.5, 0.5], ["Cl", "2m", 0.2149, 0, 0.8428], ["Cl", "2n", 0.2413, 0.5, 0.8166], ["Cl", "4o", 0.2561, 0.2698, 0.3179]], "relaxed_in": "r²SCAN+rVV10", "starting_structure": "a calculated one from the Alexandria database"}, "values": {"refractive_index_at_long_wavelengths": 1.79, "electronic_permittivity": 3.2, "refractive_index_at_589_nm": 1.87, "refractive_index_at_589_nm_by_polarisation": {"at 42° from a": 1.82, "along b": 1.86, "at 38° from c": 1.93}, "birefringence_at_long_wavelengths": 0.088, "birefringence_at_589_nm": 0.103, "abbe_number": null, "onset_of_direct_absorption_at_1_per_μm_eV": 2.74, "onset_above_band_gap_eV": 0.13, "onset_of_direct_absorption_at_10_per_μm_eV": 3.18, "direct_absorption_at_589_nm_per_μm": 0, "efficiency_of_an_ideal_solar_cell_0.5_μm_thick_by_direct_absorption_percent": 7.2}, "ground_state": {"method": "r²SCAN+rVV10", "program": "dft", "energy_above_hull_meV_per_atom": 73, "magnetic_order": "none"}, "notes_on_the_results": {"notes": ["Every transition is moved up by 1.31 eV, which makes the least direct gap 2.62 eV, as in HSE06. That is also its band gap, to within 0.02 eV.", "The transition across r²SCAN+rVV10's least direct gap, at a point near k = (0.42, 0.5, −0.27), is forbidden or nearly so: its Kane energy 2|p|²/m is under 0.01 eV. No transition at that point up to 3.0 eV higher has a mean Kane energy of 1 eV.", "The polarisations' onsets lie close together: their spread, from where one reaches 1 per μm to where all do, is 0.04 eV.", "Up to 10 eV, the mean ε₂, smoothed by 0.1 eV, has peaks of 1.9 at 3.5 eV, 1.3 at 5.7 eV, 2.5 at 7.6 eV and 2.8 at 9.3 eV.", "The mean index rises by 0.0978 from 656 to 486 nm, for an Abbe number of 8.9, which doesn't count, since the crystal absorbs at or near those wavelengths.", "Sunlight (AM1.5G) offers 4.9 mA/cm² above the band gap of 2.61 eV, of which a film 500 nm thick on a mirror, with no reflection at its front, absorbs 3.4. With only the radiative loss of a perfect absorber with that gap, a film's efficiency would be 7.2%. That is as uncertain as the absorption near the edge.", "The shift exceeds the gap that it corrects, so the strength of the absorption near the edge is uncertain. r²SCAN+rVV10 misplaces the f levels of Ce, so the transitions from or to them are unreliable.", "Spin–orbit coupling, which is left out, narrows the least direct gap by 0.15 eV, and may move the onsets by as much."]}, "run_times": {"this_property": ["HSE06 single point with band energies (12 atoms, 60 k-points, bands at 7 k-points): 3.3 min on 16 vCPUs (Intel Xeon).", "r²SCAN+rVV10 single point with independent-particle optics (12 atoms, 60 k-points, 117 bands, k·p interpolation between the k-points): 40 s on 4 vCPUs (AMD EPYC).", "r²SCAN+rVV10 single point with independent-particle optics (12 atoms, 60 k-points, 1 k-point for the optics, 36 empty bands): 38 s on 4 vCPUs (AMD EPYC).", "Together these used 57 vCPU-minutes."]}}